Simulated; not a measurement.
{"formula": "CaAuSb", "space_group": "R3m", "property": "Mössbauer parameters", "of": {"nucleus": "197Au"}, "method": {"name": "r²SCAN+rVV10", "program": "dft", "known_error": "Those of linear gold(I) were 11 to 38% too small, and those of square-planar gold(III) up to 1.9 mm/s off, most of all where the measured one is near zero."}, "notes": ["Spin–orbit coupling is left out, which can move the gradients at and beside Au and Sb. In our tests it moved some heavy elements' by next to nothing, and Bi's in Bi₂Se₃ by over half.", "The line was fitted to shifts from −1.47 to +2.45 mm/s, so one outside that range may be further off."], "structure": {"cell": {"a": 4.633, "c": 24.812}, "sites": [["Ca", "3a", 0, 0, 0], ["Ca", "3a", 0, 0, 0.1643], ["Au", "3a", 0, 0, 0.2827], ["Au", "3a", 0, 0, 0.7579], ["Sb", "3a", 0, 0, 0.409], ["Sb", "3a", 0, 0, 0.582]], "relaxed_in": "r²SCAN+rVV10", "starting_structure": "a calculated one from the Alexandria database"}, "values": {"sites": {"Au1": {"isomer_shift_mm_per_s": null, "quadrupole_splitting_mm_per_s": 2.44, "Vzz_1e21_V_per_m2": 23.0, "asymmetry": 0, "Vzz_axis": "along c (along its bonds to Ca and Sb)"}, "Au2": {"isomer_shift_mm_per_s": null, "quadrupole_splitting_mm_per_s": 4.73, "Vzz_1e21_V_per_m2": 44.5, "asymmetry": 0, "Vzz_axis": "along c"}}}, "ground_state": {"method": "r²SCAN+rVV10", "program": "dft", "energy_above_hull_meV_per_atom": 57, "magnetic_order": "none"}, "notes_on_the_results": {"notes": ["The parameters are for atoms at rest. Velocities are for the γ ray of 77.3 keV. The splitting has the sign of eQVzz, for the ground level's tabulated quadrupole moment Q of +547 mb (Stone, IAEA, INDC(NDS)-0833, 2021). A site's number counts its element's sites in the structure's order.", "At Au1 the isomer shift comes out as +3.37 mm/s.", "At Au2 the isomer shift comes out as +3.21 mm/s.", "By Löwdin's projections in the DFT code, Au1's d orbitals hold 9.66 electrons, and dxy + dx²−y² − (dxz + dyz)/2 − dz² is −0.02, with z along the axis of Vzz; Au2's d orbitals hold 9.69 electrons, and dxy + dx²−y² − (dxz + dyz)/2 − dz² is −0.06, with z along the axis of Vzz. These counts move charge from anions to cations, so they compare only between sites with like neighbours, and to about 0.03 electron. A positive imbalance makes Vzz more positive, but uneven p orbitals, which aren't counted, often outweigh it.", "The isomer shift is against a source in Pt, from the density at the nucleus by a straight line that is fitted to the measured shifts of 12 sites. It misses those by nearly a fifth of their range, so the shift isn't given as a value.", "The remaining notes are on the crystal's structure and ground state.", "The crystal lies 57 meV per atom above another structure of this formula, one from OQMD in space group P6_3mc.", "Another structure of this formula, a measured one (COD 1510062) in space group P6_3/mmc, lies 46 meV per atom below the crystal."]}, "run_times": {"this_property": ["r²SCAN+rVV10 single point with electric field gradients (6 atoms, 2,916 k-points): 36 s on 4 vCPUs (AMD EPYC).", "r²SCAN+rVV10 single point with electric field gradients on a coarser k-mesh as a check (6 atoms, 1,372 k-points): 48 s on 4 vCPUs (Intel Xeon).", "r²SCAN+rVV10 single point (6 atoms, 578 k-points): 43 s on 4 vCPUs (Intel Xeon).", "Together these used 8.5 vCPU-minutes."]}}